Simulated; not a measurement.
{"formula": "La4GaSe2S", "space_group": "P2/m", "property": "electric field gradients and quadrupole couplings", "method": {"name": "r²SCAN+rVV10", "program": "dft", "known_error": "In our tests on 74 crystals, 83 quadrupole couplings of various elements lay typically 10% from the measured ones, and within 25% four times in five, though small ones can be far off."}, "notes": ["The gradients are for atoms at rest. Vzz is the tensor's principal value of largest size. A coupling is the size of eQVzz/h, for the isotope's tabulated quadrupole moment Q (Stone, IAEA, INDC(NDS)-0833, 2021). A site's number counts its element's sites in the structure's order."], "caution": "Some of these results are doubtful; see the notes after them.", "values": {"sites": {"La1": {"Vzz_1e21_V_per_m2": -5.54, "asymmetry": 0.22, "isotope": "139La", "quadrupole_coupling_size_MHz": 27.6, "highest_NQR_line_MHz": 5.88}, "La2": {"Vzz_1e21_V_per_m2": 5.72, "asymmetry": 0.16, "isotope": "139La", "quadrupole_coupling_size_MHz": 28.5, "highest_NQR_line_MHz": 6.09}, "Ga": {"Vzz_1e21_V_per_m2": 4.4, "asymmetry": 0.01, "Vzz_axis": "along b", "isotope": "69Ga", "quadrupole_coupling_size_MHz": 18.2, "highest_NQR_line_MHz": 9.1}, "Se1": {"Vzz_1e21_V_per_m2": -2.49, "asymmetry": 0.83}, "Se2": {"Vzz_1e21_V_per_m2": -3.29, "asymmetry": 0.66}, "S": {"Vzz_1e21_V_per_m2": -1.16, "asymmetry": 0.54, "isotope": "33S", "quadrupole_coupling_size_MHz": 1.95, "highest_NQR_line_MHz": 1.02}}}, "structure": {"cell": {"a": 7.46, "b": 4.262, "c": 7.533, "beta": 109.08}, "sites": [["La", "2m", 0.2535, 0, 0.7607], ["La", "2n", 0.2509, 0.5, 0.2451], ["Ga", "1a", 0, 0, 0], ["Se", "1f", 0, 0.5, 0.5], ["Se", "1g", 0.5, 0, 0.5], ["S", "1e", 0.5, 0.5, 0]], "relaxed_in": "r²SCAN+rVV10", "starting_structure": "a calculated one from the Alexandria database"}, "ground_state": {"method": "r²SCAN+rVV10", "program": "dft", "energy_above_hull_meV_per_atom": 44, "magnetic_order": "none"}, "notes_on_the_results": {"notes": ["At Ga, a coarser mesh of k-points changes the gradient by 5%.", "By Löwdin's projections, Ga's p orbital along the axis of Vzz holds 0.77 electrons, and the two across it 0.88 each on average. These counts move charge from anions to cations, so they compare only between sites with like neighbours, and to about 0.03 electron. In our tests an imbalance of under 0.2 electron followed the gradient poorly.", "At La1, La2, Se1, Se2 and S, a coarser mesh of k-points may change the gradient by up to a quarter, or by 0.04 × 10²¹ V/m² where it is small.", "Where the asymmetry is near 1, Vzz's sign and axis say little."]}, "run_times": {"this_property": ["r²SCAN+rVV10 single point with electric field gradients, 2 runs (8 atoms): 14 s (864 k-points) and 60 s (1,760 k-points) on 16 vCPUs.", "r²SCAN+rVV10 single point (8 atoms, 384 k-points): 24 s on 16 vCPUs (Intel Xeon).", "Together these used 26 vCPU-minutes."]}}